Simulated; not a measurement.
{"material": "amorphous Hf₆₇Ti₃₃ oxide", "family": "amorphous high-κ oxides", "design": {"base": "Hf", "second": "Ti", "second_percent": 33, "third": null, "third_percent": 0, "fourth": null, "fourth_percent": 0, "nitrogen": 0}, "nominal_atomic_percent": {"Hf": 22.33, "O": 66.67, "Ti": 11.0}, "method": "One cell of this glass, which learned potentials quenched from the melt and DFT then relaxed. One cell's values scatter about the glass's. Springs kept the hot anions from pairing. So fast a quench leaves more disorder than a real glass has, and the composition may really crystallise or unmix. VASP then calculated the cells in r²SCAN+rVV10 at one k-point, without spin. A cell counts as relaxed if no force is over 0.15 eV/Å. A learned potential proposes how the ions follow a strain or a field, and directions in which it slides are pinned. That can leave one cell's modulus a fifth too high. The moduli are Voigt's averages, an upper bound. Neighbours are counted within 1.32 times the cation's usual distance to its three nearest anions, and their means are over the cations. The mean bond length averages each kind of bond's median. The formation energy is from the elements' crystals and molecules, whose runs had their own cutoff and k-meshes, with no correction. The electrons' responses are plain r²SCAN's. The spectrum is of independent electrons on a finer mesh, with the empty bands raised by HSE06's shift. Tauc's line is fitted where α is 30,000 to 200,000 per cm, and no gap is given where it ends well below the cells' lowest transitions. The index is at 633 nm, from ε∞ in a finite field, with that spectrum's dispersion.", "check_against_measurements": {"summary": "Against measurements on dense films and bulk glasses of oxides and oxynitrides, this method's mean error, and its root-mean-square error in a change, were: density 1% low and 5% (45 cases); Young's modulus 18% low and 21% (29 cases); index 1% high and 3% (34 cases); dielectric constant κ 3% low and 37% (76 cases); Tauc gap 13% low and 23% (31 cases, and 1 with no value). Over amorphous materials of all sorts, they were 1% high and 2% for 50 bond lengths, and 1% high and 13% for 53 coordination numbers. No formation energy or thermal conductivity was compared.", "properties": {"density": {"bar": "met", "least_change_taken_as_resolved": "12%"}, "Young's modulus": {"bar": "missed, with an error in a change of 21% (23% among films), against a bar of 11% and 64% for predicting no change", "least_change_taken_as_resolved": "26%"}, "refractive index": {"bar": "missed, with an error in a change of 4.1% among films, against a bar of 3.5% and 19% for predicting no change", "least_change_taken_as_resolved": "7%"}, "dielectric constant κ": {"bar": "missed, with an error in a change of 37% (45% among films), against a bar of 15% and 90% for predicting no change", "least_change_taken_as_resolved": "57%"}, "Tauc gap": {"bar": "missed, with an error in a change of 23%, against a bar of 9% and 39% for predicting no change", "least_change_taken_as_resolved": "26%"}, "mean bond length": {"bar": "missed, with an error in a change of 2.7% among films, against a bar of 2% and 22% for predicting no change", "least_change_taken_as_resolved": "4%"}, "mean coordination number": {"bar": "missed, with an error in a change of 13% (15% among films), against a bar of 10% and 69% for predicting no change", "least_change_taken_as_resolved": "17%"}}}, "atoms_in_the_cell": {"Hf": 23, "O": 68, "Ti": 11}, "density_g_per_cm3": 7.857, "youngs_modulus_gpa": 137.253, "mean_coordination": 6.382, "mean_bond_length_angstrom": 2.064, "formation_energy_ev_per_atom": -3.6, "bulk_modulus_gpa": 121.563, "shear_modulus_gpa": 52.314, "failures": [], "structure_from_the_learned_potential": {"cubic_cell_side_angstrom": 10.669, "positions_angstrom": {"Hf": [[1.429, 1.879, 4.128], [4.088, 8.83, 6.078], [2.557, 7.394, 3.238], [3.916, 5.208, 0.779], [6.469, 4.181, 2.349], [4.567, 2.291, 10.09], [9.367, 6.921, 2.879], [1.627, 5.034, 8.988], [9.575, 5.021, 0.121], [8.179, 5.08, 8.011], [6.442, 8.322, 8.142], [10.024, 10.474, 2.647], [8.821, 8.325, 5.592], [0.939, 7.705, 0.416], [2.519, 2.285, 7.129], [6.129, 8.841, 3.539], [7.189, 7.247, 0.378], [9.957, 2.168, 7.742], [4.492, 1.709, 4.783], [6.844, 0.136, 6.238], [0.647, 4.879, 5.353], [9.42, 2.954, 2.548], [1.344, 2.17, 0.211]], "O": [[0.725, 0.587, 7.465], [3.004, 1.287, 8.872], [0.693, 1.418, 2.171], [7.692, 2.9, 1.235], [5.03, 3.295, 3.577], [8.73, 0.421, 0.84], [7.446, 8.027, 2.188], [10.104, 5.586, 8.878], [7.56, 9.771, 4.669], [8.686, 5.086, 2.05], [8.457, 1.471, 6.527], [0.402, 0.16, 4.498], [5.834, 5.835, 1.212], [2.966, 4.211, 7.644], [7.737, 6.993, 4.485], [2.256, 5.877, 4.684], [0.656, 0.517, 10.087], [3.03, 7.142, 0.828], [3.221, 1.195, 0.657], [0.723, 7.062, 2.416], [0.899, 5.528, 0.24], [2.279, 9.242, 2.253], [0.302, 3.595, 3.695], [2.562, 0.829, 5.618], [5.49, 7.956, 10.048], [3.389, 5.435, 2.669], [7.99, 9.375, 7.157], [0.992, 5.904, 7.09], [10.441, 9.338, 0.996], [5.345, 3.717, 8.817], [9.347, 3.912, 6.642], [0.836, 3.054, 8.877], [8.934, 1.272, 3.373], [6.964, 4.437, 6.327], [9.452, 7.033, 0.687], [7.872, 8.754, 9.769], [6.29, 1.314, 10.03], [10.075, 6.172, 4.629], [10.62, 8.727, 9.208], [3.175, 1.116, 3.253], [4.557, 5.488, 6.006], [1.689, 7.122, 9.117], [8.858, 6.9, 7.199], [5.069, 10.331, 4.996], [6.364, 6.199, 7.854], [8.984, 0.743, 9.049], [9.685, 8.769, 3.726], [5.463, 9.969, 7.527], [7.959, 3.672, 3.864], [4.24, 7.687, 7.828], [6.507, 1.831, 5.121], [6.022, 7.934, 6.013], [5.056, 3.442, 0.993], [4.444, 7.867, 4.018], [7.756, 5.624, 9.972], [2.545, 9.534, 7.344], [2.3, 8.705, 4.981], [2.774, 3.675, 10.491], [10.308, 3.189, 0.701], [4.463, 2.135, 6.697], [0.761, 2.76, 6.103], [2.683, 9.28, 10.11], [5.801, 5.518, 3.887], [5.174, 9.955, 2.187], [0.015, 8.587, 6.46], [3.777, 5.785, 9.454], [8.63, 3.27, 9.138], [2.895, 3.282, 4.874]], "Ti": [[6.339, 6.096, 5.506], [3.932, 4.778, 4.345], [1.874, 10.454, 8.888], [7.966, 1.794, 10.388], [0.006, 7.303, 7.883], [3.637, 7.772, 9.583], [1.275, 9.961, 5.93], [3.473, 10.539, 1.937], [4.69, 5.086, 7.925], [9.384, 9.907, 10.099], [7.867, 3.038, 5.533]]}}, "structure_relaxed_by_dft": {"cubic_cell_side_angstrom": 10.653, "positions_angstrom": {"Hf": [[1.429, 1.884, 4.122], [4.077, 8.788, 6.078], [2.542, 7.376, 3.241], [3.896, 5.195, 0.776], [6.447, 4.177, 2.338], [4.564, 2.287, 10.07], [9.342, 6.93, 2.861], [1.62, 5.026, 8.964], [9.56, 5.02, 0.112], [8.175, 5.078, 7.987], [6.449, 8.3, 8.134], [10.012, 10.466, 2.654], [8.818, 8.309, 5.587], [0.936, 7.702, 0.418], [2.525, 2.284, 7.116], [6.127, 8.803, 3.58], [7.171, 7.239, 0.379], [9.953, 2.167, 7.725], [4.493, 1.688, 4.775], [6.83, 0.14, 6.253], [0.598, 4.877, 5.354], [9.412, 2.958, 2.529], [1.351, 2.156, 0.216]], "O": [[0.725, 0.577, 7.456], [2.992, 1.292, 8.87], [0.692, 1.434, 2.166], [7.687, 2.915, 1.221], [5.017, 3.284, 3.567], [8.735, 0.453, 0.842], [7.436, 8.019, 2.188], [10.097, 5.583, 8.862], [7.547, 9.756, 4.681], [8.688, 5.082, 2.045], [8.447, 1.472, 6.521], [0.406, 0.159, 4.486], [5.82, 5.827, 1.202], [2.967, 4.207, 7.625], [7.701, 7.003, 4.464], [2.233, 5.842, 4.676], [0.646, 0.509, 10.075], [3.03, 7.14, 0.818], [3.236, 1.177, 0.652], [0.715, 7.052, 2.409], [0.91, 5.525, 0.237], [2.265, 9.223, 2.249], [0.304, 3.602, 3.693], [2.556, 0.823, 5.606], [5.475, 7.931, 10.02], [3.383, 5.441, 2.662], [7.978, 9.356, 7.154], [1.001, 5.895, 7.078], [10.419, 9.326, 1.009], [5.332, 3.737, 8.806], [9.36, 3.921, 6.627], [0.85, 3.04, 8.848], [8.917, 1.285, 3.385], [6.984, 4.431, 6.291], [9.432, 7.029, 0.684], [7.848, 8.76, 9.766], [6.294, 1.329, 10.006], [10.03, 6.202, 4.643], [10.583, 8.696, 9.211], [3.169, 1.116, 3.243], [4.556, 5.458, 5.993], [1.683, 7.12, 9.091], [8.841, 6.896, 7.191], [5.063, 10.294, 5.009], [6.361, 6.183, 7.812], [8.977, 0.748, 9.028], [9.663, 8.765, 3.722], [5.45, 9.923, 7.534], [7.937, 3.671, 3.833], [4.223, 7.622, 7.806], [6.512, 1.82, 5.091], [6.01, 7.917, 5.992], [5.047, 3.435, 0.985], [4.422, 7.836, 4.039], [7.745, 5.631, 9.938], [2.557, 9.528, 7.334], [2.275, 8.674, 4.976], [2.77, 3.657, 10.486], [10.296, 3.182, 0.673], [4.478, 2.09, 6.705], [0.761, 2.745, 6.09], [2.651, 9.258, 10.093], [5.776, 5.511, 3.868], [5.173, 9.927, 2.214], [0.015, 8.59, 6.467], [3.743, 5.776, 9.448], [8.629, 3.277, 9.117], [2.908, 3.25, 4.882]], "Ti": [[6.336, 6.083, 5.488], [3.92, 4.764, 4.338], [1.867, 10.446, 8.868], [7.972, 1.816, 10.365], [0.013, 7.298, 7.88], [3.619, 7.762, 9.57], [1.282, 9.946, 5.91], [3.48, 10.514, 1.944], [4.67, 5.108, 7.917], [9.366, 9.904, 10.098], [7.866, 3.014, 5.495]]}}, "run_times": ["melt and quench on the learned potential PET-MAD-S 1.6 (with VASP's single points, to correct its pressure), 6 runs (99 to 102 atoms): 4,919 to 9,639 s each on 4 vCPUs (AMD EPYC, Intel Xeon).", "r²SCAN+rVV10 relaxation in VASP, 6 runs (99 to 102 atoms): 336 to 1,054 s each on 16 vCPUs (AMD EPYC, Intel Xeon).", "r²SCAN response to a field in VASP, 4 runs (99 to 102 atoms): 1,313 to 2,227 s each on 16 vCPUs (AMD EPYC, Intel Xeon).", "r²SCAN+rVV10 force constants in VASP, 4 runs (99 to 102 atoms): 646 to 1,865 s each on 16 vCPUs (AMD EPYC, Intel Xeon).", "r²SCAN+rVV10 elastic constants in VASP, with no result: 1,605 s on 16 vCPUs (AMD EPYC).", "HSE06 levels in VASP, 4 runs (99 to 102 atoms): 171 to 482 s each on 16 vCPUs (AMD EPYC, Intel Xeon).", "r²SCAN optical spectrum in VASP, 4 runs (99 to 102 atoms): 770 to 988 s each on 16 vCPUs (AMD EPYC).", "r²SCAN+rVV10 elastic constants in VASP, 5 runs (99 to 102 atoms): 1,239 to 2,542 s each on 16 vCPUs (Intel Xeon)."]}